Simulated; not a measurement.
{"formula": "V3Rh2Ir", "space_group": "Cmmm", "property": "electric field gradients and quadrupole couplings", "method": {"name": "r²SCAN", "program": "dft", "known_error": "These runs use the DFT code's usual PAW data, as the ground state did."}, "notes": ["The gradients are for atoms at rest. Vzz is the tensor's principal value of largest size. A coupling is the size of eQVzz/h, for the isotope's tabulated quadrupole moment Q (Stone, IAEA, INDC(NDS)-0833, 2021). A site's number counts its element's sites in the structure's order.", "Spin–orbit coupling is left out, which can move the gradients at and beside Ir. In our tests it moved some heavy elements' by next to nothing, and Bi's in Bi₂Se₃ by over half.", "The gradients are those of the magnetic state, whose order, uneven filling of the orbitals or slight distortion can give a site a gradient or an asymmetry that the structure's symmetry forbids. Where it makes a site's atoms differ, the largest is given. An NQR line leaves out the hyperfine field of that order, which would split it.", "The remaining notes are on the crystal's structure and ground state.", "r²SCAN can give a metal moments that are too large, or that the real one lacks, and can choose the wrong order."], "caution": "The crystal's structure or ground state is in some doubt; see the notes after the results.", "values": {"sites": {"V1": {"Vzz_1e21_V_per_m2": -1.82, "asymmetry": 0.65, "isotope": "51V", "quadrupole_coupling_size_MHz": 2.29, "highest_NQR_line_MHz": 0.468}, "V2": {"Vzz_1e21_V_per_m2": 1.16, "asymmetry": 0.2, "isotope": "51V", "quadrupole_coupling_size_MHz": 1.46, "highest_NQR_line_MHz": 0.312}, "Rh1": {"Vzz_1e21_V_per_m2": 5.25, "asymmetry": 0.08}, "Rh2": {"Vzz_1e21_V_per_m2": 6.01, "asymmetry": 0.05}, "Rh3": {"Vzz_1e21_V_per_m2": 5.27, "asymmetry": 0.16}, "Ir": {"Vzz_1e21_V_per_m2": 8.6, "asymmetry": 0.31, "Vzz_axis": "along c", "isotope": "191Ir", "quadrupole_coupling_size_MHz": 170, "highest_NQR_line_MHz": 86.1}}}, "structure": {"cell": {"a": 3.87, "b": 11.682, "c": 7.229}, "sites": [["V", "4k", 0, 0, 0.2505], ["V", "8n", 0, 0.332, 0.2503], ["Rh", "2b", 0.5, 0, 0], ["Rh", "2c", 0.5, 0, 0.5], ["Rh", "4i", 0, 0.1668, 0], ["Ir", "4j", 0, 0.166, 0.5]], "relaxed_in": "r²SCAN", "starting_structure": "a calculated one from the Alexandria database"}, "ground_state": {"method": "r²SCAN", "program": "dft", "energy_above_hull_meV_per_atom": 40, "magnetic_order": "antiferromagnetic"}, "notes_on_the_results": {"notes": ["By Löwdin's projections in the DFT code, Ir's d orbitals hold 7.95 electrons, and dxy + dx²−y² − (dxz + dyz)/2 − dz² is 0.00, with z along the axis of Vzz. These counts move charge from anions to cations, so they compare only between sites with like neighbours, and to about 0.03 electron. A positive imbalance makes Vzz more positive, but uneven p orbitals, which aren't counted, often outweigh it.", "The gradient at Ir is less sure than the known error says.", "At V1, V2, Rh1, Rh2 and Rh3, a coarser mesh of k-points may change the gradient by up to a quarter, or by 0.04 × 10²¹ V/m² where it is small.", "The remaining notes are on the crystal's structure and ground state.", "In its magnetic order, a distortion strains the crystal by up to 0.3%, which is averaged out in the structure that is given."]}, "run_times": {"this_property": ["r²SCAN single point with electric field gradients (24 atoms, 576 k-points, spin-polarised): 5.5 min on 16 vCPUs (Intel Xeon).", "r²SCAN single point with electric field gradients on a coarser k-mesh as a check (24 atoms, 280 k-points, spin-polarised): 2.1 min on 16 vCPUs (Intel Xeon).", "r²SCAN single point (24 atoms, 320 k-points, spin-polarised): 2.2 min on 16 vCPUs (AMD EPYC).", "Together these used 2.6 vCPU-hours."]}}